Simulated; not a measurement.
{"formula": "AgAl2O(BO3)2", "space_group": "C2", "property": "a calculation that gave no result", "of": {"calculation": "magnetocrystalline anisotropy", "settings": {"functional": "r2SCAN", "self-consistent": false}}, "method": {"name": "magnetocrystalline anisotropy, for the crystal as relaxed in r²SCAN", "program": "dft"}, "notes": ["The remaining notes are on the crystal's structure and ground state.", "r²SCAN can choose the wrong magnetic order, or give one to a crystal that really has none."], "caution": "The crystal's structure or ground state is in some doubt; see the notes after the results.", "structure": {"cell": {"a": 8.294, "b": 4.771, "c": 8.281, "beta": 110.64}, "sites": [["Ag", "2a", 0, 0, 0], ["Al", "4c", 0.0872, 0.4629, 0.7163], ["B", "4c", 0.2166, 0.4628, 0.1941], ["O", "2b", 0, 0.4533, 0.5], ["O", "4c", 0.0621, 0.3411, 0.1863], ["O", "4c", 0.1502, 0.7986, 0.806], ["O", "4c", 0.2261, 0.7488, 0.1949]], "relaxed_in": "r²SCAN", "starting_structure": "a calculated one from the Open Quantum Materials Database"}, "ground_state": {"method": "r²SCAN", "program": "dft", "energy_above_hull_meV_per_atom": 108, "magnetic_order": "ferromagnetic", "kind_of_order_is_decided_in_this_method": false}, "notes_on_the_results": {"notes": ["The anisotropy is not settled, since second variation couldn't be solved, and self-consistent runs alone aren't made for an order of so low a symmetry. The finest k-mesh has 108 points, with a smearing of 0.05 eV.", "The remaining notes are on the crystal's structure and ground state.", "The crystal's relaxation began in space group R32 with 12 atoms in the primitive cell, and didn't keep that symmetry.", "The magnetic order is undecided, since the lowest states are too close to rank with confidence.", "Without a U, the gap in r²SCAN of a compound with moments on an open d shell can be several times too narrow."]}, "run_times": {"this_calculation": ["r²SCAN single point with force-theorem magnetic anisotropy, stopped by an error (12 atoms, 108 k-points, spin-polarised): 28 s on 16 vCPUs (AMD EPYC).", "r²SCAN single point (12 atoms, 108 k-points, spin-polarised): 34 s on 4 vCPUs (AMD EPYC).", "pymatgen, Ewald sums of magnetic dipoles: 1 s on 4 vCPUs (AMD EPYC).", "Together these used 9.8 vCPU-minutes."]}}